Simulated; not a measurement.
{"property": "binding energies and charge levels of a defect pair", "host": "wurtzite GaN", "formula": "GaN", "space_group": "P6_3mc", "defect": "Ca on a site of Ga next to Mn on a site of Ga", "symbol": "Ca_Ga–Mn_Ga", "method": "The defects' values and the gaps are calculated by DFT, and not measured. The main ones are the hybrid HSE06's, with r²SCAN's beside them where those were obtained. The program is the DFT code, a plane-wave PAW code, at 420 eV, with one mean-value k-point in each supercell. In every functional the cell is held at r²SCAN's lattice, and the host's sites and the distances between them are r²SCAN's. At each charge r²SCAN relaxed many starts in the small cell (sites, bonds made or broken, spins and random moves), and the best of those in the main cell. HSE06 then relaxed the best few at the charges that might be stable, with further starts where a carrier might settle on one atom. Charged cells have Kumagai and Oba's correction (Phys. Rev. B 89, 195205), by our own code, with the static permittivity. Band edges are the perfect crystal's in the same functional, a hybrid's from a coarse mesh plus r²SCAN's change to a fine one, and they aren't shifted to the measured gap. As a check of the size, r²SCAN's lowest structures were relaxed again in the large cell. There is no spin–orbit coupling, dispersion term or vibrational energy. Each run's spin is collinear and fixed. Open shells with no net spin were tried only on dangling bonds in a covalent crystal, or where some moments had turned over by themselves. Holes on separate anions were mostly tried only with parallel spins, so their net spin is undecided.", "known_error": "Against 60 measured levels of pairs, most of them in Si and none a deep one in an oxide, this method's HSE06 missed by 0.09 eV on average and by at most 0.42, so close levels or spins may be in the wrong order, and 14 of the 60 came out metastable or at or beyond a band's edge. Against 18 measured binding energies HSE06 missed by 0.21 eV on average and by at most 0.74, nearly always binding too strongly. Other functionals' values weren't checked against measurements. Levels in wide-gap oxides and nitrides are probably less sure, since they move with the share of exact exchange. The large cell moved about 95% of r²SCAN's levels and bindings by 0.09 eV or less, though it tends to move a layered host's further. Searching 61 defects again, with three times the random moves, found a lower state in HSE06 for 5 of them, by 0.2 to 0.5 eV, and at 7 of 183 stable charges.", "definitions": "The two parts are nearest neighbours of their kinds of site, and an interstitial lies beside its partner or on an atom beside it. A binding energy is the separate parts' energy less the pair's, so it's positive where they attract. At a fixed charge the parts share it in the cheapest way that their counted states allow, which may leave a hole (h⁺) or an electron (e⁻) to the crystal. At a given Fermi level each has its own stable charge, and electrons come and go at that level. A neutral defect is the lowest of its neutral state and its charged ones with their carriers given to the crystal, at the band's edge or self-trapped. Each charge has the lowest sites, shape and spin that were found for it, so a level may join states on unlike sites. Levels are thermodynamic. Stable charges, structures and unlabelled values are HSE06's. A level at or just beyond an edge is of a localised state, and may lie inside the real gap, above all where HSE06's is too narrow. Another functional's values are for the same charges, from its own valence band, and may lie outside its own gap. They're left out where no such state was obtained in it, or its lowest isn't counted. A state isn't counted if a carrier has over 30% of its weight spread on the far half of the atoms, so shallow, hydrogen-like levels are missing, and such a donor or acceptor shows as charged across the gap. Nor is one in which the host breaks down at an extreme charge, by joining its anions with more holes than the parts bring or by further atoms leaving their sites, though most that have a milder charge's shape do count, as do most pairs with v_O at +2. Such states weren't searched in full. A state's energy is its cell's less the perfect cell's, with its electrons exchanged at the valence band's top and no reservoir for its atoms. Its nearest atoms are in Å from its middle. An atom's moment is the spin in its share of the cell, which can be a neighbour's dangling bond's. A small v is a vacancy.", "notes_with_values_in_HSE06_unless_they_name_another_method": [], "band_gap_eV": {"HSE06": 3.2, "r2SCAN": 2.35}, "binding_energies": {"at_fixed_charge": [{"reaction": "Ca_Ga(0) + Mn_Ga(+1) → Ca_Ga–Mn_Ga(+1)", "binding_eV": {"HSE06": 1.21, "r2SCAN": 1.46, "r2SCAN_in_the_large_cell": 1.48}}, {"reaction": "Ca_Ga(-1) + Mn_Ga(+1) → Ca_Ga–Mn_Ga(0)", "binding_eV": {"HSE06": 0.85, "r2SCAN": 0.83, "r2SCAN_in_the_large_cell": 0.84}}, {"reaction": "Ca_Ga(-1) + Mn_Ga(0) → Ca_Ga–Mn_Ga(-1)", "binding_eV": {"HSE06": 0.37, "r2SCAN": 0.36, "r2SCAN_in_the_large_cell": 0.37}}, {"reaction": "Ca_Ga(-1) + Mn_Ga(-1) → Ca_Ga–Mn_Ga(-2)", "binding_eV": {"HSE06": -0.46, "r2SCAN": -0.43, "r2SCAN_in_the_large_cell": -0.41}}], "by_fermi_level_in_HSE06": [{"fermi_level": "the valence band's top", "reaction": "Ca_Ga(+1) + Mn_Ga(+2) + 2 e⁻ → Ca_Ga–Mn_Ga(+1)", "binding_eV": {"HSE06": 0.75}}, {"fermi_level": "mid-gap", "reaction": "Ca_Ga(-1) + Mn_Ga(0) → Ca_Ga–Mn_Ga(-1)", "binding_eV": {"HSE06": 0.37}}, {"fermi_level": "the conduction band's bottom", "reaction": "Ca_Ga(-1) + Mn_Ga(-1) → Ca_Ga–Mn_Ga(-2)", "binding_eV": {"HSE06": -0.46}}], "between_neutral_defects_in_HSE06": {"binding_eV": {"HSE06": 1.23}, "with_their_carriers_in_the_crystal": []}}, "stable_charges_in_HSE06": [1, 0, -1, -2], "charge_transition_levels": [{"transition": "(+1/0)", "above_valence_band_eV": {"HSE06": 0.85, "r2SCAN": 0.79, "r2SCAN_in_the_large_cell": 0.8}, "below_conduction_band_in_HSE06_eV": 2.35}, {"transition": "(0/-1)", "above_valence_band_eV": {"HSE06": 1.35, "r2SCAN": 1.28, "r2SCAN_in_the_large_cell": 1.27}, "below_conduction_band_in_HSE06_eV": 1.85}, {"transition": "(-1/-2)", "above_valence_band_eV": {"HSE06": 2.42, "r2SCAN": 2.21, "r2SCAN_in_the_large_cell": 2.2}, "below_conduction_band_in_HSE06_eV": 0.77}], "parts_alone": {"Ca_Ga": {"stable_charges_in_HSE06": [1, 0, -1], "charge_transition_levels": [{"transition": "(+1/0)", "above_valence_band_eV": {"HSE06": 0.03}, "below_conduction_band_in_HSE06_eV": 3.17}, {"transition": "(0/-1)", "above_valence_band_eV": {"HSE06": 0.49, "r2SCAN": 0.16, "r2SCAN_in_the_large_cell": 0.16}, "below_conduction_band_in_HSE06_eV": 2.71}]}, "Mn_Ga": {"stable_charges_in_HSE06": [2, 1, 0, -1], "charge_transition_levels": [{"transition": "(+2/+1)", "above_valence_band_eV": {"HSE06": 0.44, "r2SCAN": 0.38, "r2SCAN_in_the_large_cell": 0.4}, "below_conduction_band_in_HSE06_eV": 2.76}, {"transition": "(+1/0)", "above_valence_band_eV": {"HSE06": 0.86, "r2SCAN": 0.81, "r2SCAN_in_the_large_cell": 0.8}, "below_conduction_band_in_HSE06_eV": 2.34}, {"transition": "(0/-1)", "above_valence_band_eV": {"HSE06": 1.6, "r2SCAN": 1.42, "r2SCAN_in_the_large_cell": 1.41}, "below_conduction_band_in_HSE06_eV": 1.6}]}}, "states": [{"method": "HSE06", "charge": 3, "stable_for_fermi_levels_eV": null, "net_spin_μB": 0, "structure": "One Ca lies on a 4-fold site of Ga, with 4 N at 2.19 to 2.32 Å. One Mn lies on a 4-fold site of Ga, with 4 N at 1.62 to 1.76 Å. Those two atoms are 3.25 Å apart.", "energy_eV": {"HSE06": 1855.346}, "of_which_Kumagai_Oba_correction_eV": 1.493}, {"method": "HSE06", "charge": 2, "stable_for_fermi_levels_eV": null, "net_spin_μB": 1, "structure": "One Ca lies on a 4-fold site of Ga, with 4 N at 2.20 to 2.29 Å. One Mn lies on a 4-fold site of Ga, with 4 N at 1.73 to 1.82 Å. Those two atoms are 3.24 Å apart. Its largest moments, in μB, are 2.11 on Mn and -0.75 on N. With opposed moments it may be a broken-symmetry stand-in, in which case the true spin state and the gaps to other spins may differ.", "energy_eV": {"HSE06": 1853.56}, "of_which_Kumagai_Oba_correction_eV": 0.7}, {"method": "HSE06", "charge": 1, "stable_for_fermi_levels_eV": [0.0, 0.85], "net_spin_μB": 2, "structure": "One Ca lies on a 4-fold site of Ga, with 4 N at 2.21 to 2.29 Å. One Mn lies on a 4-fold site of Ga, with 4 N at 1.72 to 1.83 Å. Those two atoms are 3.18 Å apart. Its largest moments, in μB, are 2.09 on Mn.", "energy_eV": {"HSE06": 1853.401}, "of_which_Kumagai_Oba_correction_eV": 0.21, "nearest_atoms": ["Ca 0.00 -0.92 1.29", "Mn 0.00 0.92 -1.29", "N 0.00 1.19 0.41", "N -1.51 1.76 -1.88", "N 1.51 1.76 -1.88", "N 0.00 -0.84 -1.78", "N -1.80 -2.01 0.64", "N 1.80 -2.01 0.64", "N 0.00 -0.98 3.52"], "next_state_found": {"method": "HSE06", "higher_by_eV": {"HSE06": 0.05}, "net_spin_μB": 2, "structure": "One Mn lies on a 4-fold site of Ga, with 4 N at 1.71 to 1.83 Å. One Ca lies on a 4-fold site of Ga, with 4 N at 2.20 to 2.29 Å. Those two atoms are 3.25 Å apart. Its largest moments, in μB, are 2.10 on Mn."}}, {"method": "HSE06", "charge": 0, "stable_for_fermi_levels_eV": [0.85, 1.35], "net_spin_μB": 3, "structure": "One Mn lies on a 4-fold site of Ga, with 4 N at 1.77 to 1.93 Å. One Ca lies on a 4-fold site of Ga, with 4 N at 2.21 to 2.29 Å. Those two atoms are 3.17 Å apart. Its largest moments, in μB, are 2.97 on Mn.", "energy_eV": {"HSE06": 1854.25}, "of_which_Kumagai_Oba_correction_eV": 0, "nearest_atoms": ["Mn 0.80 -0.46 -1.29", "Ca -0.80 0.46 1.29", "N 1.04 -0.61 0.45", "N -0.78 0.46 -1.79", "N 2.34 0.54 -1.87", "N 0.71 -2.30 -1.86", "N -2.66 -0.55 0.65", "N -0.85 2.57 0.65", "N -0.86 0.49 3.52"], "next_state_found": {"method": "HSE06", "higher_by_eV": {"HSE06": 0.11}, "net_spin_μB": 3, "structure": "One Ca lies on a 4-fold site of Ga, with 4 N at 2.21 to 2.30 Å. One Mn lies on a 4-fold site of Ga, with 4 N at 1.80 to 1.94 Å. Those two atoms are 3.23 Å apart. Its largest moments, in μB, are 3.01 on Mn."}}, {"method": "HSE06", "charge": -1, "stable_for_fermi_levels_eV": [1.35, 2.42], "net_spin_μB": 4, "structure": "One Mn lies on a 4-fold site of Ga, with 4 N at 1.86 to 2.04 Å. One Ca lies on a 4-fold site of Ga, with 4 N at 2.22 to 2.26 Å. Those two atoms are 3.15 Å apart. Its largest moments, in μB, are 3.75 on Mn.", "energy_eV": {"HSE06": 1855.598}, "of_which_Kumagai_Oba_correction_eV": 0.111, "nearest_atoms": ["Mn 0.80 -0.46 -1.27", "Ca -0.80 0.46 1.27", "N 1.06 -0.61 0.56", "N 2.39 0.56 -1.86", "N 0.71 -2.35 -1.86", "N -0.90 0.52 -1.85", "N -2.67 -0.55 0.64", "N -0.86 2.58 0.64", "N -0.86 0.49 3.52"], "next_state_found": {"method": "HSE06", "higher_by_eV": {"HSE06": 0.05}, "net_spin_μB": 4, "structure": "One Ca lies on a 4-fold site of Ga, with 4 N at 2.22 to 2.25 Å. One Mn lies on a 4-fold site of Ga, with 4 N at 1.85 to 2.05 Å. Those two atoms are 3.22 Å apart. Its largest moments, in μB, are 3.77 on Mn."}}, {"method": "HSE06", "charge": -2, "stable_for_fermi_levels_eV": [2.42, 3.2], "net_spin_μB": 5, "structure": "One Mn lies on a 4-fold site of Ga, with 4 N at 2.01 to 2.08 Å. One Ca lies on a 4-fold site of Ga, with 4 N at 2.20 to 2.23 Å. Those two atoms are 3.21 Å apart. Its largest moments, in μB, are 4.51 on Mn.", "energy_eV": {"HSE06": 1858.021}, "of_which_Kumagai_Oba_correction_eV": 0.559, "nearest_atoms": ["Mn 0.00 0.91 1.32", "Ca 0.00 -0.91 -1.32", "N 0.00 -1.05 0.88", "N -0.01 0.90 3.40", "N 1.70 1.88 0.61", "N -1.70 1.88 0.61", "N 0.00 1.20 -2.02", "N 1.82 -1.99 -2.02", "N -1.82 -1.99 -2.02"]}], "search": {"charges_tried": [-3, -2, -1, 0, 1, 2, 3], "r2SCAN_relaxations_in_the_small_cell": 377, "r2SCAN_relaxations_in_the_main_cell": 38, "HSE06_relaxations": 25}, "host_crystal": {"lattice": "relaxed in r²SCAN", "primitive_cell_Å": ["3.1830 0.0000 0.0000", "-1.5915 2.7566 0.0000", "0.0000 0.0000 5.1833"], "atoms_Å": ["Ga 0.0000 1.8377 0.0001", "Ga 1.5915 0.9189 2.5917", "N 0.0000 1.8377 1.9530", "N 1.5915 0.9189 4.5447"], "static_permittivity_in_r2SCAN_xx_yy_zz": [9.6, 9.6, 10.6], "supercells": {"small": {"atoms": 72, "nearest_image_Å": 9.9}, "main": {"atoms": 156, "nearest_image_Å": 12.6, "matrix": [[3, -1, 1], [-2, -3, 2], [1, -2, -2]], "k_point": [0.23, 0.27, 0.25]}, "large": {"atoms": 312, "nearest_image_Å": 16.4}}}, "run_times": ["search of many r²SCAN relaxations, four at a time, in the small cell, 10 runs (72 atoms): 505 to 2,959 s each on 16 vCPUs (AMD EPYC).", "r²SCAN relaxation, in the main cell, 43 runs: 49 to 1,099 s each on 8 vCPUs (AMD EPYC).", "HSE06 band edges, in the primitive cell (4 atoms): 11 s on 32 vCPUs (AMD EPYC).", "r²SCAN band edges, in the primitive cell, 2 runs (4 atoms): 6 to 9 s each on 32 vCPUs (AMD EPYC).", "HSE06 relaxation, in the main cell, 26 runs: 6 to 31 s each on one H100.", "r²SCAN relaxation, in the large cell: 58 s on 32 vCPUs (AMD EPYC).", "r²SCAN relaxation, in the large cell, 5 runs: 8 to 13 s each on one H100."]}